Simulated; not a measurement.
{"film": "amorphous La₂Si₂O₇", "guest": "Rh", "charge": "0", "method": "Plane-wave PAW DFT in our DFT code, at Γ, in fixed periodic cells with one added atom of the guest. Many starts were proposed by a learned potential, and r²SCAN found every structure here, with a cutoff of 330 eV, coarse grids and a held total spin. Energies are single points at those structures, with a free spin and the program's search for lower electronic states, in r²SCAN, r²SCAN+rVV10 and PBEsol at 570 eV, and in HSE06 and DD-PBE0 at 510 eV. (The cutoffs are smooth, and the program's warnings quote their upper ends, 10% higher.) Another method may prefer another site, spin or path than r²SCAN's. DD-PBE0 is PBE0 with 1/ε∞ of exact exchange, here 0.31. A full shell with a wide gap was tested for a magnetic state only in r²SCAN. There is no spin–orbit coupling, and no thermal or zero-point term. A cell's highest filled and lowest empty Kohn–Sham levels are given where they lie at the guest, shifted for its images, which can put them outside the gap.", "cells": "The film is modelled by 6 periodic cells, with no surface, which were chosen from 8 for a low energy, a wide gap and few dangling bonds. First the learned potential PET-MAD-S 1.6 quenched them from the melt at a median rate of about 70 K/ps, with springs to keep hot anions from pairing. r²SCAN, in an earlier build of our DFT code, then aged each by keeping whichever of over 100 local disturbances lowered it, and r²SCAN+rVV10 relaxed it to zero stress. This record uses 2 of them.", "check_against_measurements": "This film and charge haven't been checked. In the method's main check, which it missed, singly charged ions' barriers in SiO₂ and As₂Se₃ were about a quarter too low. Six looser comparisons were from 56% too low to 31% too high, and four disputed or doubtful measurements were missed by factors of 2 to 9.", "known_errors": "Cells' barriers scatter by a median 21% of their mean. A missed chain leaves a barrier too high, and a missed site too low. Searched twice as hard from another seed, 11 barriers under 2.8 eV moved by a mean of 7% (37% at worst). Higher ones are usually too high: 11 moved by a mean of 12% (39% at worst), mostly downwards. The RPA, at r²SCAN's structures, differed from 113 full shells' barriers by a mean of 4%, and VASP's r²SCAN from 14 barriers by 1%. In cells four times as large, 9 barriers at charge +1 moved by a mean of 1.4%, and 3 other saddles weren't found again. Real films have rarer and deeper traps, and other defects, than a few small cells do.", "film_alone": {"atoms_in_a_cell": {"La": 20, "O": 70, "Si": 20}, "density_g_per_cm3": 4.71, "r²SCAN_permittivity_at_Γ_as_a_median_of_three_cells": {"static": 13.55, "optical": 3.24}, "gap_at_Γ_eV": {"r²SCAN": 4.78, "r²SCAN+rVV10": 4.72, "PBEsol": 4.19, "HSE06": 6.01, "DD-PBE0": 7.32}}, "definitions": "A cell's barrier is the highest top on the lowest chain of hops found that takes the guest from its lowest site to a site at least 10 Å away, and counts from the lowest site. The search, in r²SCAN, pulled the guest from the low sites in many directions, ran elastic bands between some of them, converged the saddles that mattered, and relaxed to both sides of each. The other methods were run only at the first site and r²SCAN's one or two highest tops, so they can miss their own highest. It's that atom's own barrier, with no field and no other defect. The charge is the whole cell's, and the barrier has no correction for its images. The film's strain energy is that of its atoms as they stand, with the guest taken away, over the untouched film. Its lasting change compares the last site with the first, each emptied and relaxed. Two of the film's atoms count as bonded up to 0.33 Å over their covalent radii's sum, unless both are Si, Ge, B or P and they share two or more N, O or C neighbours. A bond is listed as broken or made only if their distance also changes by over 0.5 Å, and a metal's contacts with metals, Si or Ge aren't listed.", "this_charge's_mean_energy_over_the_stablest_at_mid-gap_eV": {"HSE06": 0.89}, "mean_barrier_eV": {"r²SCAN": 1.69, "r²SCAN+rVV10": 1.72, "PBEsol": 1.7, "HSE06": 1.62, "DD-PBE0": 1.63}, "methods_spread_percent_of_r²SCAN's": 6, "methods_agree_on_the_cells'_order": true, "rates": {"about": "log₁₀ of the rate a second of such a move, from each method's mean barrier, with an assumed prefactor of 10¹³ a second, no field, and the film and the charge unchanged. An error of 0.2 eV is 1.5 powers of ten at 400 °C.", "100 °C": {"r²SCAN": -9.8, "r²SCAN+rVV10": -10.2, "PBEsol": -10.0, "HSE06": -8.9, "DD-PBE0": -9.0, "r²SCAN's_slowest_and_fastest_cells": [-10.2, -9.3]}, "400 °C": {"r²SCAN": 0.3, "r²SCAN+rVV10": 0.1, "PBEsol": 0.3, "HSE06": 0.9, "DD-PBE0": 0.8, "r²SCAN's_slowest_and_fastest_cells": [0.1, 0.6]}}, "by_cell": {"cell 1": {"search": "253 pulls and 15 bands met 101 sites and 31 converged saddles, in 9,278 force calls, of which the last 4,023 gained little or nothing.", "barrier_eV": {"r²SCAN": 1.72, "r²SCAN+rVV10": 1.73, "PBEsol": 1.74, "HSE06": 1.65, "DD-PBE0": 1.64}, "r²SCAN": {"lowest_site": {"film's_bonds_changed": {"broken": {"La–O": 2}, "made": {"La–O": 2}}, "neighbours_Å": "O 2.02, O 2.09, O 2.35, La 2.61", "guest's_Bader_charge_e": 0.17, "cell's_moment_μB": 1.0, "guest's_Hirshfeld_moment_μB": 0.82, "highest_filled_level": {"over_the_film's_valence_edge_eV": 2.04, "share_on_the_guest": 0.7}, "lowest_empty_level": {"over_the_film's_valence_edge_eV": 3.72, "share_on_the_guest": 0.67}, "film's_strain_energy_eV": 1.17}, "highest_top": {"distance_from_the_lowest_site_Å": 9.5, "film's_bonds_changed_since_then": {"broken": {"La–O": 4}, "made": {"La–O": 4}}, "neighbours_Å": "O 2.23, O 2.43, La 2.45, O 2.53, O 2.64, Si 2.83, La 2.94", "guest's_Bader_charge_e": 0.25, "cell's_moment_μB": 1.0, "guest's_Hirshfeld_moment_μB": 0.88, "highest_filled_level": {"over_the_film's_valence_edge_eV": 1.98, "share_on_the_guest": 0.68}, "lowest_empty_level": {"over_the_film's_valence_edge_eV": 3.25, "share_on_the_guest": 0.77}, "film's_strain_energy_eV": 0.73, "atoms_within_3.6_Å_of_the_guest_xyz": "O -1.97 0.80 0.67; O -0.39 -1.29 -2.02; La 0.70 -0.56 2.28; O -0.47 -2.38 0.74; O 0.37 1.41 -2.20; O 2.49 1.16 -0.30; Si 1.89 1.07 -1.81; O -0.18 2.54 1.25; La -2.60 -1.07 -0.85; Si -1.54 1.77 1.93; O 2.15 -0.52 -2.19; Si 1.11 -1.80 -2.34; La -1.06 3.07 -1.15; O -0.93 1.04 3.21; O 1.64 -2.91 -1.33"}, "hops": [{"top_is": "the highest point of a pull or a band, as no saddle converged", "neighbours_at_the_top_Å": "O 2.00, O 2.15, O 2.54, La 2.62, La 3.22", "neighbours_there_Å": "O 2.09, O 2.23, O 2.41, O 2.65, La 2.67", "guest_moves_Å": 2.0, "film's_largest_move_Å": 1.0}, {"neighbours_at_the_top_Å": "O 2.00, O 2.16, O 2.37, La 2.48", "neighbours_there_Å": "O 2.30, O 2.30, O 2.57, O 2.68, La 2.78, La 3.21", "guest_moves_Å": 4.7, "film's_largest_move_Å": 0.5, "lesser_sites_passed": 2}, {"neighbours_at_the_top_Å": "O 2.27, O 2.42, O 2.48, La 2.75", "neighbours_there_Å": "O 2.11, O 2.15, O 2.30, La 2.68", "guest_moves_Å": 1.4, "film's_largest_move_Å": 0.4, "lesser_sites_passed": 1}, {"top_is": "the highest point of a pull or a band, as no saddle converged", "neighbours_at_the_top_Å": "O 2.13, O 2.17, La 2.45, O 2.66, La 2.93", "neighbours_there_Å": "O 2.16, O 2.30, O 2.33, O 2.33, La 2.60, La 2.81", "guest_moves_Å": 3.5, "film's_largest_move_Å": 0.7, "lesser_sites_passed": 1}, {"neighbours_at_the_top_Å": "O 2.23, O 2.43, La 2.45, O 2.53, O 2.64, Si 2.83, La 2.94", "neighbours_there_Å": "O 2.06, O 2.15, O 2.31, La 2.81, La 2.85, La 2.99", "guest_moves_Å": 0.5, "film's_largest_move_Å": 1.7, "lesser_sites_passed": 2}, {"neighbours_at_the_top_Å": "O 2.04, O 2.36, O 2.48, La 2.64, La 2.69", "neighbours_there_Å": "O 2.06, O 2.26, O 2.28, La 2.61, La 2.70", "guest_moves_Å": 1.6, "film's_largest_move_Å": 0.6, "lesser_sites_passed": 1}], "film's_bonds_changed_at_the_end": {"broken": {"La–O": 4}, "made": {"La–O": 3}}, "lasting_change_in_the_film_eV": 0.0}}, "cell 2": {"search": "247 pulls and 16 bands met 103 sites and 21 converged saddles, in 8,240 force calls, of which the last 3,956 gained little or nothing.", "barrier_eV": {"r²SCAN": 1.65, "r²SCAN+rVV10": 1.7, "PBEsol": 1.66, "HSE06": 1.59, "DD-PBE0": 1.62}, "r²SCAN": {"lowest_site": {"film's_bonds_changed": "none", "neighbours_Å": "O 2.00, O 2.21, O 2.31", "guest's_Bader_charge_e": 0.02, "cell's_moment_μB": 1.0, "guest's_Hirshfeld_moment_μB": 0.83, "highest_filled_level": {"over_the_film's_valence_edge_eV": 2.2, "share_on_the_guest": 0.75}, "lowest_empty_level": {"over_the_film's_valence_edge_eV": 3.76, "share_on_the_guest": 0.67}, "film's_strain_energy_eV": 0.42}, "highest_top": {"distance_from_the_lowest_site_Å": 3.4, "film's_bonds_changed_since_then": {"broken": {"La–O": 1}}, "neighbours_Å": "O 2.10, O 2.15, O 2.35, La 2.48, La 2.92", "guest's_Bader_charge_e": 0.19, "cell's_moment_μB": 1.0, "guest's_Hirshfeld_moment_μB": 0.8, "highest_filled_level": {"over_the_film's_valence_edge_eV": 1.99, "share_on_the_guest": 0.62}, "lowest_empty_level": {"over_the_film's_valence_edge_eV": 3.46, "share_on_the_guest": 0.67}, "film's_strain_energy_eV": 1.52, "atoms_within_3.6_Å_of_the_guest_xyz": "O -0.59 -0.75 1.87; O 2.01 -0.08 -0.75; O -1.40 0.94 -1.64; La -1.07 -2.14 -0.65; La 1.04 1.31 -2.39; O 1.57 2.41 0.53; La 1.04 0.99 2.55; Si -2.70 0.91 -0.68; O -2.90 -0.61 -0.10; O 2.55 -1.02 1.69; Si 3.15 -0.73 0.21; O -2.72 1.92 0.59; La -2.68 0.02 2.33"}, "hops": [{"top_eV": 1.09, "neighbours_at_the_top_Å": "O 2.12, O 2.17, O 2.34, La 2.71, La 2.75", "next_site_eV": 0.25, "neighbours_there_Å": "O 1.97, O 2.09, La 3.07", "guest_moves_Å": 1.0, "film's_largest_move_Å": 1.9, "lesser_sites_passed": 2}, {"top_eV": 1.65, "neighbours_at_the_top_Å": "O 2.10, O 2.15, O 2.35, La 2.48, La 2.92", "next_site_eV": 1.29, "neighbours_there_Å": "O 2.19, O 2.23, O 2.25, La 2.53, La 2.97", "guest_moves_Å": 2.9, "film's_largest_move_Å": 1.5, "lesser_sites_passed": 2}, {"top_eV": 1.53, "neighbours_at_the_top_Å": "O 2.10, O 2.19, O 2.44, La 2.90, La 3.10", "next_site_eV": 1.07, "neighbours_there_Å": "O 2.12, O 2.23, O 2.34, La 2.72, La 3.47", "guest_moves_Å": 3.0, "film's_largest_move_Å": 1.1, "lesser_sites_passed": 2}, {"top_eV": 1.64, "neighbours_at_the_top_Å": "O 2.15, O 2.36, La 2.41, O 2.51, O 2.64", "neighbours_there_Å": "O 2.16, O 2.22, Si 2.44, O 2.47, O 2.60, O 2.62, La 2.88", "guest_moves_Å": 2.7, "film's_largest_move_Å": 0.6}, {"top_eV": 1.35, "neighbours_at_the_top_Å": "O 2.19, O 2.23, O 2.52, La 2.59, O 2.61", "next_site_eV": 0.71, "neighbours_there_Å": "O 2.10, O 2.13, O 2.37, La 2.60", "guest_moves_Å": 1.7, "film's_largest_move_Å": 1.3}, {"top_eV": 0.95, "neighbours_at_the_top_Å": "O 2.10, O 2.25, O 2.26, La 2.63", "next_site_eV": 0.85, "neighbours_there_Å": "O 2.14, O 2.18, O 2.44, La 2.75", "guest_moves_Å": 2.0, "film's_largest_move_Å": 0.7, "lesser_sites_passed": 1}], "film's_bonds_changed_at_the_end": {"broken": {"La–O": 3}, "made": {"La–O": 3}}, "lasting_change_in_the_film_eV": 0.0}}}, "run_times": ["further relaxations at one charge, in r²SCAN at the searches' cutoff, in our DFT code, 2 runs (111 atoms): 148 s each on one H100.", "a stretch of the search for hops, in r²SCAN at the searches' cutoff, in our DFT code, 2 runs (111 atoms): 2,322 to 2,631 s each on one H100.", "bands that could complete a lower chain, in r²SCAN at the searches' cutoff, in our DFT code (111 atoms): 78 s on one H100.", "single points in r²SCAN, with the search for lower states, in our DFT code, 6 runs (110 to 111 atoms): 137 to 1,200 s each on 8 vCPUs (AMD EPYC, AMD EPYC 9755, Intel Xeon).", "single points in r²SCAN, then r²SCAN+rVV10, then PBEsol, with the search for lower states, in our DFT code, 6 runs (111 atoms): 229 to 993 s each on 8 vCPUs (AMD EPYC, AMD EPYC 9755, Intel Xeon).", "single points in HSE06, then DD-PBE0, with the search for lower states, in our DFT code, 6 runs (111 atoms): 32 to 38 s each on one H100.", "relaxations of the film with the guest taken out, in r²SCAN at the searches' cutoff, in our DFT code, 2 runs (110 atoms): 353 to 1,066 s each on 4 vCPUs (AMD EPYC 9755, Intel Xeon)."]}